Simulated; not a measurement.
{"formula": "MgMnO3", "space_group": "Pnma", "property": "magnetic ordering temperature, exchange couplings and magnons", "method": {"name": "r²SCAN+U (U = 1.7 eV on Mn) fit to collinear orders' energies, with a classical Monte Carlo", "program": "The DFT code and UppASD 6.0.2", "known_error": "On oxides and fluorides with a U it was mostly too low, and came within a quarter of the measured ordering temperature for 7 of 9 in our first test but only 1 of 11 in a second, where it gave 0.1 to 2 times the measured one, and it was far too high for a ferromagnetic iodide."}, "notes": ["The couplings are from the energies of collinear orders, with the relaxed crystal held. 20 runs were made, in cells of up to 40 atoms. The k-meshes have 32 to 72 points.", "The magnons are from linear spin-wave theory without anisotropy.", "The Curie–Weiss temperature is much rougher than an ordering temperature, and can have the wrong sign where couplings compete.", "A coupling's neighbours are the number of such pairs that an atom of its first site has, on average.", "With the same couplings, quantum spins S would have mean-field and Curie–Weiss temperatures (S + 1)/S times as large as these classical ones.", "With a U the couplings and magnons may still be too strong. Classical spins order too low, which can hide that in the temperature.", "The remaining notes are on the crystal's structure and ground state.", "In our tests on oxides, the gap in r²SCAN with a U missed measured ones by 0.5 eV on average, and was about as often too wide as too narrow.", "r²SCAN+U can choose the wrong magnetic order, or give one to a crystal that really has none."], "caution": "Some of these results are doubtful; see the notes after them.", "structure": {"cell": {"a": 5.142, "b": 7.192, "c": 4.923}, "sites": [["Mg", "4c", 0.0652, 0.25, 0.4815], ["Mn", "4a", 0, 0, 0], ["O", "4c", 0.4469, 0.25, 0.6253], ["O", "8d", 0.194, 0.5648, 0.6882]], "relaxed_in": "r²SCAN+U (U = 1.7 eV on Mn)", "starting_structure": "a calculated one from the Materials Project"}, "values": {"neel_temperature_K": 57, "mean_field_temperature_K": 75, "curie_weiss_temperature_K": 20, "model_keeps_the_order": true, "magnon_bandwidth_meV": 19, "fastest_magnon_speed_km_per_s": 4.3, "slowest_magnon_speed_km_per_s": 2.4, "mean_spins_with_what_they_induce_μB": {"Mn": 3.0}, "chief_couplings": [{"pair": "Mn–Mn", "distance_Å": 3.56, "neighbours": 4, "spins": "opposed", "J_meV": -1.17}, {"pair": "Mn–Mn", "distance_Å": 3.6, "neighbours": 2, "spins": "parallel", "J_meV": 4.4}, {"pair": "Mn–Mn", "distance_Å": 4.92, "neighbours": 2, "spins": "parallel", "J_meV": -0.41}, {"pair": "Mn–Mn", "distance_Å": 5.06, "neighbours": 4, "spins": "opposed", "J_meV": -0.62}, {"pair": "Mn–Mn", "distance_Å": 7.12, "neighbours": 2, "spins": "parallel", "J_meV": 1.12}, {"pair": "Mn–Mn", "distance_Å": 7.19, "neighbours": 2, "spins": "parallel", "J_meV": 0.99}]}, "measured": ["Measured on MgMnO3 (high-pressure phase): Curie-Weiss temperature -36 K.", "Measured on MgMnO3 (ilmenite, R-3): Curie-Weiss temperature -36 K (dc susceptibility)."], "ground_state": {"method": "r²SCAN+U", "program": "dft", "energy_above_hull_meV_per_atom": 71, "magnetic_order": "antiferromagnetic"}, "notes_on_the_results": {"notes": ["They are fitted to E = −Σ J e·e over pairs of unit vectors, so a positive J favours parallel spins. There are 10 couplings, out to 7.2 Å, which take in those of longer bonds. Of the couplings, 4 are too small to tell from none, and taken as none. The fit has no separate term for one bond within that reach, at 7.12 Å, so its coupling is either missing or taken in by others. The fit misses the energies by 0.07 meV per spin, where those energies span 15 meV per spin.", "All of one atom's couplings add up to: Mn +19.3 meV. In such a sum each counts as positive where it favours this order. In the model, parallel spins lie 7.1 meV per spin above this order, with the structure held.", "In the model this order is stable against every small turn, so no spiral, canting or other order lies lower.", "The remaining notes are on the crystal's structure and ground state.", "The crystal lies 71 meV per atom above another structure of this formula, one from the Materials Project in space group R-3."]}, "run_times": {"this_property": ["r²SCAN+U single point, 4 runs (20 atoms, 72 k-points, spin-polarised): 17 to 22 s each on 4 vCPUs (AMD EPYC), summing to 79 s.", "r²SCAN+U single point, 16 runs (40 atoms, spin-polarised): from 9 s to 20 s (both of those: 32 k-points) on 16 vCPUs (AMD EPYC), summing to 3.8 min.", "UppASD, classical Heisenberg Monte Carlo temperature scan with the model's ground state and spin waves (4 spins and 32 couplings per cell, supercells of some thousands of spins): 16 s on 16 vCPUs (Intel Xeon).", "Together these used 71 vCPU-minutes."]}}